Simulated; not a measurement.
{"fragment": "CH2CHC", "formula": "C3H3", "face": "Co(0001)", "about": "Part of a network of reactions for the thermal atomic layer deposition of Co on itself. The slab was cut from the crystal at rev-vdW-DF2's lattice (a = 2.478, c = 4.003 Å), and is 6.0 Å thick, with its lowest 50% of atoms held. It's a magnet in rev-vdW-DF2, with up to 1.7 μB on an atom, and the learned potentials that proposed its structures take no spin. In rev-vdW-DF2's tests of this slab with Cl, CO and an adatom, a finer k-mesh than the energies' moved an energy of adsorption by up to 0.02 eV (1.2%), a wider cell (where the site was the same) by 0.01 eV (0.7%), and more held layers by 0.02 eV (0.9%), where the percentages are of those energies' mean size. r²SCAN+rVV10 makes the clean slab a stronger magnet than rev-vdW-DF2 does (1.80 μB an atom against 1.67), and can stand apart on it: counted from CH₄ and H₂, it puts a C atom 0.67 eV higher, against at most 0.13 on the pure metals without spin.", "method": "Plane-wave PAW DFT. rev-vdW-DF2 made the structures and vibrations, from starts that learned potentials proposed, and r²SCAN+rVV10, optB88-vdW and RPBE are single points on those structures. optB88-vdW is close kin to rev-vdW-DF2, so their agreement shows little, and RPBE has no dispersion, so it binds large fragments too weakly. A star marks what is adsorbed. Each fragment is alone in its cell on a clean face, where a film that grows is crowded and rough. Energies are electronic, with no zero-point energy unless they say so. The slab is Co64, with its lowest 32 atoms held, in a cell of 0.85 nm² by 22.5 Å, with a dipole correction. Its k-mesh is 2×2 shifted for structures and 3×3 shifted for energies, which are extrapolated from a Gaussian smearing of 0.2 eV. Each energy had a search for lower electronic states. rev-vdW-DF2's also tested for a magnet, and the other methods have spin only where it found one. Free molecules and solids were relaxed in rev-vdW-DF2 too, in cells and meshes of their own, and each method has one cutoff for them and the slab. Atoms count as bonded within 1.22 times the sum of their covalent radii plus 0.1 Å, and hollows of different stacking aren't told apart. Wavenumbers are with the slab held still, so by the reduced mass the stretch of a bond to one of its atoms is too low, by up to about half where that atom is much the lighter.", "search": "The learned potential PET-MAD relaxed 112 starts, which were made by docking it at random sites. It then tried 64 changes to the lowest. Another learned potential relaxed 144 more starts. DFT relaxed 5 of the proposed structures.", "known_errors": ["Against 9 binding energies of H, O and small molecules on Ru, Rh and Ir, derived from measurements, the mean absolute error was 0.33 eV (29% of the mean size) in rev-vdW-DF2, 0.49 (43%) in r²SCAN+rVV10, 0.33 (29%) in optB88-vdW and 0.29 (25%) in RPBE. In rev-vdW-DF2, all of them were too strong. RPBE's error is mostly that of NH₃ and two alkanes, which it binds too weakly or not at all. In rev-vdW-DF2, 7 differences between them of over 0.2 eV (0.61 on average) were 25% off, and 100% had the right sign. So rev-vdW-DF2 missed our pass mark (0.2 eV and 25%, with differences under 50% off and 85% right in sign). Trends between faces are barely tested. No measured case had a halogen, a precursor or a large ligand, or was on Mo or a compound.", "A random 75 early fragments were searched again, about three times as hard and from another seed. In rev-vdW-DF2 that found a state over 0.1 eV lower (3% of a mean formation energy) in 6 of them, by at most 0.8 eV. The larger ones among them had had about 50 to 65 starts on PET-MAD, where later ones have 112."], "first_starts_that_became_something_else_on_PET-MAD": {"CHCCH* + H*": 2}, "formation_energy_eV": {"reaction": "3 CH4(g) → CH2CHC* + 4.5 H2(g)", "rev-vdW-DF2": 2.95, "r²SCAN+rVV10": 3.49, "optB88-vdW": 3.07, "RPBE": 4.27, "range": "1.32 eV, 38% of their mean size (0.54 eV without RPBE)", "signs": "agree"}, "in_rev-vdW-DF2": {"bonded": "C to 3 Co; C to 1 Co; C to 2 Co", "bonds_to_the_slab_Å": {"C1–Co(s)": [1.84, 1.86, 1.95], "C2–Co(s)": [2.01], "C4–Co(s)": [2.13, 2.23]}, "own_bonds_Å": {"C1–C2": 1.42, "C2–H3": 1.09, "C2–C4": 1.46, "C4–H5": 1.13, "C4–H6": 1.1}, "bader_charge_e": -0.73, "bader_charges_e": {"C1": -0.51, "C2": -0.08, "H3": 0.07, "C4": -0.27, "H5": 0.02, "H6": 0.05}, "work_function_eV": {"clean": 5.21, "with_it": 4.67}, "d_band_centre_of_the_bonded_atoms_when_clean_eV": -1.39, "moment_of_the_cell_μB": {"clean": 106.89, "with_it": 104.42}, "largest_move_of_a_slab_atom_Å": 0.11, "wavenumbers_cm-1": "165 211 310 332 445 494 571 704 803 974 1005 1086 1153 1294 1335 2584 2965 3039", "poses_and_their_eV_above_it_on_the_structures_mesh": [["C to 3 Co; C to 1 Co; C to 2 Co", 0.0], ["C to 3 Co; C to 1 Co; C to 2 Co", 0.09]], "structure_Å": "C1 0.00 0.00 1.21; C2 0.96 -0.64 2.04; H3 1.59 -0.10 2.74; C4 1.15 -2.06 1.78; H5 0.20 -2.67 1.89; H6 1.98 -2.55 2.31; Co(s) 0.08 1.44 0.06; Co(s) 1.38 -0.79 0.08; Co(s) -1.22 -0.76 0.02; Co(s) 0.09 -2.94 0.03"}, "run_times": ["a search for a fragment's poses with the learned potential PET-MAD (70 atoms): 321 s on 16 vCPUs (AMD EPYC).", "relaxations with a learned potential, and not DFT (70 atoms): 20 s on one shared H100.", "rev-vdW-DF2 relaxation of a slab, 6 runs (64 to 70 atoms): 82 to 322 s each on 16 vCPUs (AMD EPYC, Intel Xeon).", "rev-vdW-DF2 single point on a slab, with a search for lower electronic states, 3 runs (64 to 70 atoms): 138 to 508 s each on 16 vCPUs (Intel Xeon).", "r²SCAN+rVV10 single point on a slab, with a search for lower electronic states, 2 runs (64 to 70 atoms): 241 to 350 s each on 16 vCPUs (AMD EPYC).", "optB88-vdW single point on a slab, with a search for lower electronic states, 2 runs (64 to 70 atoms): 182 to 277 s each on 16 vCPUs (AMD EPYC, Intel Xeon).", "RPBE single point on a slab, with a search for lower electronic states, 2 runs (64 to 70 atoms): 124 to 170 s each on 16 vCPUs (AMD EPYC, Intel Xeon).", "rev-vdW-DF2 force constants of an adsorbate by finite differences in the DFT code (70 atoms): 820 s on 16 vCPUs (AMD EPYC)."]}